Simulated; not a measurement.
{"formula": "SrTe3O8", "space_group": "P4_2/m", "property": "point defect", "of": {"defect": "Te vacancy", "site_is_one_of": [["Te", "2c", 0, 0.5, 0], ["Te", "4j", 0.436, 0.2169, 0]]}, "method": {"name": "DD-RSH-CAM supercell at one k-point, with the atoms held where r²SCAN left them after a search in PBEsol, and corrected for its size", "program": "VASP 6.6.1, with our DFT code for the band gap and the permittivities, and pydefect 0.10.1 for the correction", "known_error": "Seven anion vacancies' levels were 0.2 eV from measured ones on average."}, "notes": ["Charges from +4 to −4 were calculated, in a supercell of 48 atoms whose images lie 9.6 Å apart. There, at one mean-value k-point, away from Γ, VASP relaxed 30 defect structures with PBEsol, and then, with r²SCAN, the best at each charge that the defect held. A relaxation stops, often at its first step in the second functional, once it is predicted to gain under 4 meV more in the first or 8 meV in the second, and that gain is counted. One that runs out of steps may have up to 50 meV left. The size correction (after Kumagai and Oba) uses a static permittivity of 19 to 30 by axis.", "Only the nearest neighbours are listed, so longer bonds may be left out.", "In our tests on nine oxides of Zn, Cd or main-group metals, DD-RSH-CAM's gap was always wider than the measured one, by 0.7 eV on average. So this gap may be too wide, and levels may lie nearer one edge or both than is given.", "The remaining notes are on the crystal's structure and ground state.", "The gap in r²SCAN is typically 20 to 30% too narrow, by our tests."], "caution": "Some of these results are doubtful; see the notes after them.", "structure": {"cell": {"a": 6.87, "c": 6.776}, "sites": [["Sr", "2e", 0, 0, 0.25], ["Te", "2c", 0, 0.5, 0], ["Te", "4j", 0.436, 0.2169, 0], ["O", "4j", 0.119, 0.2453, 0], ["O", "4j", 0.3231, 0.9541, 0], ["O", "8k", 0.1852, 0.5901, 0.1947]], "relaxed_in": "r²SCAN", "starting_structure": "a measured one from the Crystallography Open Database"}, "values": {"host_band_gap_eV": 4.54, "stable_charges": null, "transition_levels": [{"charges": "+4/+3", "above_valence_band_eV": null, "below_conduction_band_eV": null}, {"charges": "+3/+1", "above_valence_band_eV": null, "below_conduction_band_eV": null}, {"charges": "+1/-1", "above_valence_band_eV": null, "below_conduction_band_eV": null}, {"charges": "-1/-4", "above_valence_band_eV": 2.08, "below_conduction_band_eV": 2.46}]}, "ground_state": {"method": "r²SCAN", "program": "our DFT code", "energy_above_hull_meV_per_atom": 0, "magnetic_order": "none"}, "notes_on_the_results": {"notes": ["VASP then ran DD-RSH-CAM on nine of the defect's structures and on the perfect cell, with the atoms held. Those are the states that were stable in r²SCAN or might become so, and the hybrid hasn't tested any other charge. The valence-band top is the perfect cell's highest level, moved by r²SCAN's step from its k-point to the true top, and the gap of 4.5 eV is DD-RSH-CAM's by our DFT code. These values leave out spin–orbit coupling, which narrows the ground state's gap by 0.03 eV. DD-RSH-CAM's share of exact exchange falls from 100% at short range to 21% at long range, which is the inverse of the crystal's electronic permittivity, and is half way between at 0.3 Å.", "The study in r²SCAN has these doubts. At a charge of +1, but for the move of the valence-band top to HSE06's, holes are bound hardly more deeply than in the perfect crystal, if at all, and may lie on the host. So that charge isn't counted. A separate search, for the crystal's doping limits, found this defect lower, with a formation energy at the valence-band top of 17.78 eV at a charge of −6, though perhaps on another site. So a stable charge or a level may be missing or wrong here. Whether a charge more positive than −1 is stable isn't known, since that turns on an energy that this method can't give. The hybrid ran only on its structures, so a level beside a charge of +1 isn't settled here either.", "At a charge of +2 and 0 it was run only without spin, between two states that have spin. So a lower state there may have been missed, and the level that skips it isn't settled.", "As the Fermi level rises through the gap, the defect's charge seems to go from +4 to +3, then +1, then −1, then −4. (+4/+3) isn't settled, and came out 0.36 eV above the valence-band top and 4.18 eV below the conduction-band bottom. (+3/+1) isn't settled, and came out 1.00 eV above the valence-band top and 3.54 eV below the conduction-band bottom. It takes more than one electron at once (negative U), and there the charge +2 lies 0.43 eV higher. (+1/−1) isn't settled, and came out 1.58 eV above the valence-band top and 2.95 eV below the conduction-band bottom. It takes more than one electron at once (negative U), and there the charge 0 lies 0.33 eV higher. (−1/−4) lies 2.08 eV above the valence-band top and 2.46 eV below the conduction-band bottom. It takes more than one electron at once (negative U), and there the charge −2 lies 0.23 eV higher and −3 lies 0.06 eV higher.", "Counting from the valence-band top, the study from r²SCAN's energies, in HSE06's gap of 3.7 eV, has (+4/+3) at 0.26 eV; (+3/+1) at 0.58 eV; (+1/−1) at 0.96 eV; (−1/−2) at 1.14 eV; (−2/−3) at 1.69 eV; (−3/−4) at 1.78 eV. That puts (+4/+3) 3.46 eV, (+3/+1) 3.14 eV, (+1/−1) 2.76 eV, (−1/−2) 2.58 eV, (−2/−3) 2.04 eV and (−3/−4) 1.94 eV below HSE06's conduction-band bottom. Not all of that study's levels are settled.", "At a charge of −1, with one unpaired electron and 65% of the atoms' spin on one O, one O atom nearby moves 2.0 Å, into the empty site, and then has 1 O at 1.33 Å, and 5 atoms have between them formed 1 O–O bond of 1.33 Å, 1 O–Te bond of 2.13 Å and 1 Te–Te bond of 3.14 Å. At a charge of +1, with one unpaired electron and 70% of the atoms' spin on one O, one O atom nearby moves 2.0 Å, into the empty site, and then has 1 O at 1.33 Å, while one other O atom moves 1.0 Å, and 4 atoms have between them formed 2 O–O bonds of 1.33 to 1.45 Å. At a charge of +3, with one unpaired electron and 84% of the atoms' spin on two O, one O atom nearby moves 2.5 Å, into the empty site, and then has 1 O at 1.25 Å, and 5 atoms have between them formed 3 O–O bonds of 1.25 to 1.54 Å. At a charge of −4, its 5 nearest O (at first 1.96 to 2.19 Å away) move about 0.2 Å outwards. At a charge of +4, one O atom nearby moves 2.9 Å, into the empty site, and then has 2 O at 1.33 to 1.54 Å, while one other O atom moves 1.5 Å, and 6 atoms have between them formed 3 O–O bonds of 1.33 to 1.54 Å and 1 O–Te bond of 2.35 Å.", "At a charge of +4, DD-RSH-CAM leaves a force of 2.5 eV/Å, net of any in the perfect cell, on an atom, so that state might gain up to some tenths of an eV by relaxing.", "It didn't settle on every site, so a lower one may have been missed."]}, "run_times": {"this_property": ["Our DFT code, r²SCAN DFPT permittivity and Born charges with their ground state (24 atoms, 36 k-points, further k-points of its own for the field's response): 2.5 min on 4 vCPUs (Intel Xeon 6975P-C).", "Our DFT code, RPA@r²SCAN dielectric matrix at one q-point with its ground state (24 atoms, 2 k-points, 1,334 empty bands, 150 eV screening cutoff): 47 s on 16 vCPUs (AMD EPYC).", "Our DFT code, DD-RSH-CAM single point (24 atoms, 36 k-points): 80 s on 16 vCPUs (AMD EPYC).", "Our DFT code, DD-RSH-CAM's screened stand-in single point with band energies (24 atoms, 36 k-points, bands at 1 k-point): 1.8 min on 16 vCPUs (AMD EPYC).", "Our DFT code, r²SCAN single point (24 atoms, 36 k-points): 11 s on 4 vCPUs (Intel Xeon).", "Our DFT code, HSE06 single point with band energies (24 atoms, 36 k-points, bands at 1 k-point): 76 s on 16 vCPUs (AMD EPYC).", "Our DFT code, r²SCAN single point with band energies (24 atoms, 54 k-points, bands at 4 k-points): 13 s on 4 vCPUs (AMD EPYC).", "Our DFT code, r²SCAN DFPT Γ-point phonons, permittivity and Born charges with their ground state (24 atoms, 36 k-points, further k-points of its own for the field's response): 92 s on 16 vCPUs (AMD EPYC).", "pydefect, finite-size charge corrections, 42 runs: 2 to 3 s each on 4 vCPUs (AMD EPYC), summing to 1.8 min.", "Its runs, timed or not, include those on the perfect crystal, and the semilocal search for the defect's structures."]}}